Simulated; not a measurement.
{"formula": "BiAl2Se4", "space_group": "P4/nnc", "property": "electric field gradients and quadrupole couplings", "method": {"name": "r²SCAN+rVV10", "program": "dft", "known_error": "In our tests on 74 crystals, 83 quadrupole couplings of various elements lay typically 10% from the measured ones, and within 25% four times in five, though small ones can be far off."}, "notes": ["The gradients are for atoms at rest. Vzz is the tensor's principal value of largest size. A coupling is the size of eQVzz/h, for the isotope's tabulated quadrupole moment Q (Stone, IAEA, INDC(NDS)-0833, 2021, and for Bi arXiv:2503.19488). A site's number counts its element's sites in the structure's order. The gradients are calculated with harder PAW data than usual, which can change the gradients at elements other than Bi by about a tenth.", "Spin–orbit coupling is left out, which can move the gradients at and beside Bi. In our tests it moved some heavy elements' by next to nothing, and Bi's in Bi₂Se₃ by over half.", "The remaining notes are on the crystal's structure and ground state.", "Without spin–orbit coupling, the gap in r²SCAN+rVV10 of a compound of Pb, Bi or Po can be far wider than the real one, as it is in PbTe and Bi₂Te₃.", "With spin–orbit coupling a gap in r²SCAN+rVV10 is usually too narrow, so it needn't be nearer the real one than the gap without."], "caution": "The crystal's structure or ground state is in some doubt; see the notes after the results.", "structure": {"origin_choice": 2, "cell": {"a": 7.793, "c": 12.445}, "sites": [["Bi", "4e", 0.25, 0.25, 0.1235], ["Al", "4c", 0.25, 0.75, 0.75], ["Al", "4d", 0.25, 0.75, 0], ["Se", "16k", 0.0785, 0.5893, 0.1253]], "relaxed_in": "r²SCAN+rVV10", "starting_structure": "a calculated one from the Materials Project"}, "values": {"sites": {"Bi": {"Vzz_1e21_V_per_m2": -90.0, "asymmetry": 0.0, "Vzz_axis": "along c (towards a neighbouring Bi)", "isotope": "209Bi", "quadrupole_coupling_size_MHz": 919, "highest_NQR_line_MHz": 153}, "Al1": {"Vzz_1e21_V_per_m2": -0.71, "asymmetry": 0.18, "isotope": "27Al", "quadrupole_coupling_size_MHz": 2.52, "highest_NQR_line_MHz": 0.75}, "Al2": {"Vzz_1e21_V_per_m2": -0.73, "asymmetry": 0.0, "isotope": "27Al", "quadrupole_coupling_size_MHz": 2.59, "highest_NQR_line_MHz": 0.778}, "Se": {"Vzz_1e21_V_per_m2": -6.84, "asymmetry": 0.34}}}, "ground_state": {"method": "r²SCAN+rVV10", "program": "dft", "energy_above_hull_meV_per_atom": 0, "magnetic_order": "none"}, "notes_on_the_results": {"notes": ["By Löwdin's projections, Bi's p orbital along the axis of Vzz holds 1.05 electrons, and the two across it 0.71 each on average. These counts move charge from anions to cations, so they compare only between sites with like neighbours, and to about 0.03 electron. In our tests such counts followed large changes of a gradient, but not always those of about 10%.", "The remaining notes are on the crystal's structure and ground state.", "The ground state's band edges weren't searched for again with spin–orbit coupling, so its gap with that may be too wide."]}, "run_times": {"this_property": ["r²SCAN+rVV10 single point with electric field gradients (28 atoms, 75 k-points, 800 eV cutoff): 44 s on 16 vCPUs (AMD EPYC).", "r²SCAN+rVV10 single point (28 atoms, 75 k-points): 24 s on 16 vCPUs (AMD EPYC).", "Together these used 18 vCPU-minutes."]}}